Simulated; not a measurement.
{"formula": "CaMg5Sn6", "space_group": "Immm", "property": "orbital make-up of the electronic states", "method": {"name": "r²SCAN, with Löwdin's projections of the states", "program": "our DFT code", "known_error": "In our tests on 61 crystals, our DFT code and VASP agreed within 0.05 eV on a centre and 1 point on a share nine times in ten, but another choice of orbitals often changes a share by 10 to 60% of itself, and typically moves a centre by 0.1 eV, or by 0.3 for an early metal's d and 0.7 for a metal's p."}, "notes": ["Our DFT code projects the states on free atoms' orbitals, made orthogonal by Löwdin's method, and our own script averages over energy, so counts and shares are approximate.", "A shell's centre is the mean energy of the middle 80% of its filled states, over all its element's atoms, and its marks are the means around their 10% and 90% points. Its count includes its share of the bonds, so a formally empty shell has one too.", "Energies are from the Fermi level, and states are counted down to −17 eV. A shell may have gaps between its marks, so its centre is a mean and needn't be a level. Weight in a distant band can pull a mark far out, and the centre too.", "Densities of states are of both spins, and are converged to about 5%, except beside narrow peaks and in dips. Those at the Fermi level are averaged over about 0.1 eV, so beside a steep edge they take in its tail.", "The rest of the states lies in shells that aren't named, such as most elements' outer s, or in no orbital, as between the atoms. Most metals' empty p shells aren't projected on, so their neighbours' counts and shares take in part of that weight.", "The empty d shell of Ca is projected on for the shares, and not for the counts.", "The d shell of Ca is wide enough to take in part of the neighbours' states, so its weight at the Fermi level can be too high.", "These states are calculated without spin–orbit coupling, which would split Sn 5p.", "The remaining notes are on the crystal's structure and ground state.", "r²SCAN puts grey tin, the reference for Sn, about 0.1 eV per atom too far below white tin, the metal (against the real difference in Mehl et al., arXiv:2010.07168). So a metal's formation energy can be about 0.1 eV too high for each Sn atom, as our fit to measured intermetallics also finds, with a wide scatter. That changes its energy above the hull only where elemental Sn is a competing phase."], "values": {"filled_shells": {"Sn 5s": {"electrons_per_atom": 1.7, "centre_eV": -7.2, "lower_mark_eV": -9.6, "upper_mark_eV": -2.4}, "Sn 5p": {"electrons_per_atom": 3.3, "centre_eV": -2.86, "lower_mark_eV": -6.5, "upper_mark_eV": -0.7}}, "states_at_the_fermi_level_per_eV_per_atom": 0.39, "mean_states_per_eV_per_atom_in_ranges_from_the_fermi_level": {"−1.5 to 0 eV": 0.39, "−0.3 to 0 eV": 0.34, "0 to 0.3 eV": 0.42, "0 to 1.5 eV": 0.44}, "shares_at_the_fermi_level_percent": {"Sn 5p": 58, "Sn 5s": 9, "Ca 3d": 8, "the rest": 25}, "states_at_the_fermi_level_per_eV_per_atom_of_its_element": {"Ca 3d": 0.4, "Sn 5s": 0.067, "Sn 5p": 0.45}}, "structure": {"cell": {"a": 4.637, "b": 8.675, "c": 14.418}, "sites": [["Ca", "2a", 0, 0, 0], ["Mg", "2d", 0.5, 0, 0.5], ["Mg", "4i", 0, 0, 0.335], ["Mg", "4j", 0.5, 0, 0.1744], ["Sn", "4h", 0, 0.2394, 0.5], ["Sn", "8l", 0, 0.2535, 0.1685]], "relaxed_in": "r²SCAN", "starting_structure": "a calculated one from the Alexandria database"}, "ground_state": {"method": "r²SCAN", "program": "our DFT code", "energy_above_hull_meV_per_atom": 117, "magnetic_order": "none"}, "notes_on_the_results": {"notes": ["Within 1.5 eV of the Fermi level the density of states, per eV and atom and averaged over about 0.1 eV, is highest (0.49) at +1.45 eV. Within 1.5 eV of the Fermi level it is lowest (0.32) at −0.25 eV.", "The remaining notes are on the crystal's structure and ground state.", "The crystal's relaxation began in space group C2/m with 12 atoms in the primitive cell, and ended within 0.03 Å of the higher symmetry of space group Immm."]}, "run_times": {"this_property": ["Our DFT code, r²SCAN single point with density of states, 2 runs (12 atoms, 8×8×8 k-mesh, 15×15×15 k-mesh for the density of states): 2.1 to 2.3 min each on 16 vCPUs (AMD EPYC).", "Of these, the runs added for the analysis of the shells (methods run: r²SCAN) used 34 vCPU-minutes.", "Of these, the runs added for the analysis of the Fermi level (methods run: r²SCAN) used 37 vCPU-minutes.", "A calculation may also rest on runs that weren't added for it."]}}